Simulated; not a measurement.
{"material": "amorphous SiO₂/largely crystalline HfO₂ with an oxide layer of Ba, at 3.6×10¹⁴ cations/cm²", "family": "thinner and thicker dipole layers between amorphous silica and largely crystalline hafnia", "design": {"dopant": "Ba", "codopant": null, "share": 50, "cations": 4}, "added_cations_1e14_per_cm2": {"Ba": 3.63}, "method": "Learned potentials made this structure. NEP89 quenched the two films, and PET-MAD relaxed them, and then, with every mass set to 25 u, melted the middle of the stack at 5000 K, held it at 3200 K for 4.5 ps, cooled it to 1400 K in 9 ps and then to 100 K, and relaxed it. r²SCAN at 500 eV (PAW, Γ point, dipole correction) then relaxed it for up to 12 steps, towards 0.12 eV/Å. Atoms tagged 0 stayed where the potentials put them, and those tagged 2 moved as one body. The undoped stacks' and crystalline oxides' values were calculated beforehand in the DFT code, with the same PAW files. A threshold shift is the vacuum step of a blank, which is the same stack with a layer of HfO₂, less this stack's. The blank's layer has as many cations as this one. What HSE06 adds to the blank is taken from a blank with eight. No cell was tested for whether bonds still join the silica to the hafnia.", "check_against_measurements": "At this dose the method failed its check. With La, Al and Y, mean shifts from the blank were 0.165 V off, where predicting no shift gives 0.166, though the three came out in the measured order. From the stack with no layer, which wasn't the check's zero, they were 0.05 V off. The measured values were interpolated or scaled from other doses, and the other elements and quantities are unchecked at this one. No measured shift was compared for Ba.", "limits": "There is no silicon channel, gate metal or fixed charge, and the layer was put at the interface by hand. The potentials have no explicit long-range electrostatics. PET-MAD's energies favour large dipoles more than r²SCAN's do, so it probably exaggerates differences between layers. The slab's free faces can set its gap. The melt's height is fixed by an assumed volume for each oxide, which the added thickness mostly repeats.", "note": "This is one small glass. Its step scatters from glass to glass by 0.6 to 1.2 V, depending on the layer, so only the mean of many is a prediction. A state's shares are as the DFT code divides it among the atoms, and another division would give other shares.", "zero_of_the_shifts": "The blank only adds HfO₂ to HfO₂, which should shift nothing, yet its vacuum step lies 0.21 ± 0.05 V from that of the stack with no layer, for an unknown cause. So the zero of these shifts is unsure by about that much, and those from the blank were mostly more negative than the measured ones.", "threshold_shift_of_all_cells_V": {"mean": -0.871, "standard_error": 0.087, "cells": 127, "mean_from_the_stack_with_no_layer": -0.658}, "r2SCAN": {"vacuum_step_hafnia_less_silica_eV": 0.644, "slab_gap_eV": 2.805, "highest_filled_state_shares": {"O": 0.93, "Si": 0.0, "Hf": 0.07, "Ba": 0.0}, "lowest_empty_state_shares": {"O": 0.6, "Si": 0.36, "Hf": 0.0, "Ba": 0.03}, "threshold_shift_V": -2.24, "largest_force_left_eV_per_angstrom": 0.065, "dopants": {"Ba": {"effective_coordination_number": 4.86, "oxygen_bond_angstrom": 2.648, "share_of_its_oxygens_on_Si": 0.85, "share_of_its_oxygens_on_Hf": 0.45}}, "Si_O_Si_bridges": 42, "oxygens_on_one_Si": 13, "O_O_bonds": 0}, "structure_from_the_learned_potentials": {"cell_angstrom": [10.5, 10.5, 28.0], "elements": "O O Si O O O O O O Si Si O Si Si Si O O O Si O O O Si O O O Si Si O O Si O O O Si O Si O O Si O O O O O Si O Si O Si Si O O Si Si Si O O O O O Si O O O O Si Si O O O O Hf O O Hf Hf O O Hf O O O Hf O O O O O O O O O Hf O O O Hf Hf O O Hf O Hf O O Hf O Hf O Hf O O O Hf O Hf Hf O O O O O Hf Hf O Hf Hf Hf Hf O O O O O O Hf O O O O Hf O O Ba O O Ba Ba Ba O O", "tags": "01111011100000101111101111100001011011100010001001100011011011101101010121122121111122211211222211222111122221212111122222112112111111221122222211111111", "positions_angstrom": [[4.499, 5.243, 8.074], [2.057, 2.843, 9.77], [4.363, 3.346, 15.876], [5.627, 4.236, 15.288], [1.992, 7.973, 14.498], [5.368, 9.921, 7.904], [3.179, 3.392, 14.766], [10.206, 0.076, 9.837], [8.871, 5.0, 11.053], [0.792, 3.009, 8.725], [7.914, 2.068, 6.451], [8.447, 5.785, 8.584], [2.76, 0.124, 5.71], [0.438, 2.083, 5.94], [7.814, 5.796, 10.116], [2.792, 8.955, 5.297], [0.05, 4.278, 12.977], [7.626, 7.3, 10.712], [10.353, 5.341, 11.778], [6.307, 5.183, 10.037], [7.073, 8.192, 13.284], [0.823, 3.657, 5.556], [2.707, 8.975, 13.493], [6.045, 0.997, 9.92], [5.412, 8.747, 11.363], [8.326, 1.756, 11.04], [2.34, 4.008, 10.879], [3.788, 9.513, 8.098], [1.086, 4.467, 8.006], [6.609, 2.054, 5.446], [2.963, 7.455, 6.128], [4.182, 6.923, 10.075], [4.731, 3.863, 5.82], [6.373, 1.228, 12.573], [4.745, 5.457, 9.66], [4.02, 1.155, 5.292], [1.64, 3.794, 13.929], [0.148, 1.409, 12.042], [2.8, 8.376, 11.926], [8.201, 5.135, 7.127], [9.337, 1.757, 5.697], [6.716, 5.608, 6.558], [1.004, 2.302, 14.281], [8.079, 3.522, 7.155], [2.84, 0.066, 7.329], [6.01, 0.874, 8.32], [3.857, 4.463, 10.545], [5.057, 2.26, 5.978], [9.622, 5.495, 6.357], [9.859, 1.406, 10.594], [7.047, 0.793, 11.214], [3.342, 8.028, 7.605], [1.396, 0.926, 5.25], [5.08, 5.308, 6.545], [0.526, 0.937, 13.556], [6.808, 5.296, 15.631], [7.493, 1.018, 7.641], [9.712, 0.393, 14.325], [5.022, 1.825, 15.79], [1.676, 6.366, 6.144], [1.158, 5.136, 10.747], [3.988, 8.344, 10.798], [10.05, 2.78, 9.7], [4.261, 6.503, 5.747], [3.429, 9.425, 9.695], [10.321, 6.904, 12.114], [0.707, 5.04, 6.494], [6.979, 8.437, 11.708], [0.707, 1.94, 7.522], [2.431, 3.558, 12.431], [5.08, 1.998, 7.591], [7.699, 9.796, 11.212], [9.016, 4.682, 21.211], [5.588, 9.918, 19.057], [3.853, 5.86, 16.358], [3.765, 2.095, 22.316], [7.265, 2.096, 22.318], [3.736, 0.622, 17.816], [5.514, 6.044, 22.691], [0.097, 8.573, 18.321], [0.411, 6.466, 17.042], [5.316, 7.286, 18.562], [8.938, 7.44, 18.676], [0.165, 5.186, 18.514], [0.261, 8.818, 20.935], [9.018, 3.239, 22.74], [3.764, 8.817, 20.932], [7.159, 9.9, 15.864], [6.452, 6.893, 15.701], [3.769, 6.096, 20.733], [3.894, 3.617, 17.428], [8.938, 2.266, 19.416], [7.259, 8.816, 20.933], [9.009, 9.93, 21.218], [7.263, 6.097, 20.733], [9.01, 0.796, 22.691], [9.5, 10.177, 18.658], [3.76, 2.191, 18.943], [5.512, 9.934, 21.221], [7.269, 3.567, 20.925], [2.014, 3.237, 22.734], [0.176, 1.686, 18.687], [2.114, 5.028, 19.097], [7.56, 3.129, 18.454], [8.713, 4.87, 19.168], [0.265, 6.098, 20.731], [5.517, 4.684, 21.21], [5.513, 0.799, 22.697], [0.262, 7.341, 22.321], [0.316, 1.061, 16.818], [3.763, 7.342, 22.321], [10.157, 8.874, 16.427], [9.009, 8.485, 22.746], [7.336, 4.998, 17.159], [2.138, 6.628, 15.968], [2.656, 7.469, 17.872], [7.195, 6.444, 18.71], [0.263, 2.094, 22.315], [2.013, 6.042, 22.687], [3.767, 3.566, 20.923], [2.013, 0.795, 22.688], [0.261, 0.847, 20.732], [4.75, 9.233, 16.572], [9.218, 0.144, 16.358], [7.259, 7.341, 22.322], [5.675, 4.794, 19.137], [5.862, 0.559, 17.238], [2.013, 9.929, 21.216], [5.879, 8.651, 15.028], [3.945, 5.735, 18.368], [5.854, 2.095, 18.645], [7.779, 1.667, 16.956], [1.873, 9.606, 19.092], [1.789, 10.36, 13.4], [3.771, 0.847, 20.734], [2.013, 8.485, 22.744], [3.833, 9.088, 18.408], [0.016, 3.512, 17.7], [7.26, 0.847, 20.735], [0.265, 3.567, 20.921], [5.51, 8.488, 22.75], [2.017, 4.681, 21.21], [9.013, 6.044, 22.689], [5.516, 3.241, 22.736], [4.066, 1.5, 13.245], [4.231, 9.321, 13.888], [7.976, 5.084, 14.572], [8.286, 2.811, 13.676], [9.474, 7.126, 14.547], [0.472, 8.356, 10.125], [1.913, 2.321, 19.334], [1.447, 5.167, 14.784]]}, "structure_after_r2SCAN": {"cell_angstrom": [10.5, 10.5, 28.0], "elements": "O O Si O O O O O O Si Si O Si Si Si O O O Si O O O Si O O O Si Si O O Si O O O Si O Si O O Si O O O O O Si O Si O Si Si O O Si Si Si O O O O O Si O O O O Si Si O O O O Hf O O Hf Hf O O Hf O O O Hf O O O O O O O O O Hf O O O Hf Hf O O Hf O Hf O O Hf O Hf O Hf O O O Hf O Hf Hf O O O O O Hf Hf O Hf Hf Hf Hf O O O O O O Hf O O O O Hf O O Ba O O Ba Ba Ba O O", "tags": "01111011100000101111101111100001011011100010001001100011011011101101010121122121111122211211222211222111122221212111122222112112111111221122222211111111", "positions_angstrom": [[4.499, 5.243, 8.074], [2.044, 2.83, 9.762], [4.245, 3.366, 15.8], [5.506, 4.234, 15.168], [1.93, 7.94, 14.4], [5.368, 9.921, 7.904], [3.047, 3.393, 14.714], [10.029, 0.14, 9.682], [8.819, 5.019, 11.034], [0.792, 3.009, 8.725], [7.914, 2.068, 6.451], [8.447, 5.785, 8.584], [2.76, 0.124, 5.71], [0.438, 2.083, 5.94], [7.785, 5.827, 10.102], [2.792, 8.955, 5.297], [-0.024, 4.22, 12.906], [7.622, 7.358, 10.638], [10.302, 5.328, 11.751], [6.27, 5.234, 10.038], [7.01, 8.18, 13.217], [0.823, 3.657, 5.556], [2.626, 8.96, 13.412], [6.006, 1.016, 9.912], [5.375, 8.744, 11.282], [8.253, 1.825, 11.018], [2.296, 4.019, 10.86], [3.788, 9.513, 8.098], [1.086, 4.467, 8.006], [6.609, 2.054, 5.446], [2.963, 7.455, 6.128], [4.111, 6.928, 10.029], [4.731, 3.863, 5.82], [6.305, 1.251, 12.571], [4.708, 5.471, 9.661], [4.02, 1.155, 5.292], [1.531, 3.768, 13.877], [0.105, 1.346, 11.927], [2.729, 8.345, 11.855], [8.201, 5.135, 7.127], [9.337, 1.757, 5.697], [6.716, 5.608, 6.558], [0.929, 2.25, 14.178], [8.079, 3.522, 7.155], [2.84, 0.066, 7.329], [6.01, 0.874, 8.32], [3.818, 4.468, 10.528], [5.057, 2.26, 5.978], [9.622, 5.495, 6.357], [9.762, 1.441, 10.526], [6.997, 0.836, 11.219], [3.342, 8.028, 7.605], [1.396, 0.926, 5.25], [5.08, 5.308, 6.545], [0.424, 0.897, 13.461], [6.67, 5.316, 15.509], [7.493, 1.018, 7.641], [9.604, 0.352, 14.204], [4.89, 1.839, 15.696], [1.676, 6.366, 6.144], [1.111, 5.136, 10.715], [3.936, 8.343, 10.76], [10.018, 2.828, 9.665], [4.261, 6.503, 5.747], [3.401, 9.454, 9.677], [10.276, 6.888, 12.1], [0.707, 5.04, 6.494], [6.938, 8.464, 11.654], [0.707, 1.94, 7.522], [2.37, 3.561, 12.397], [5.08, 1.998, 7.591], [7.657, 9.84, 11.205], [8.861, 4.68, 21.078], [5.454, 9.912, 18.925], [3.718, 5.808, 16.239], [3.61, 2.093, 22.183], [7.11, 2.094, 22.185], [3.602, 0.605, 17.695], [5.359, 6.042, 22.558], [-0.021, 8.573, 18.199], [0.28, 6.508, 16.941], [5.167, 7.283, 18.445], [8.802, 7.453, 18.543], [0.0, 5.227, 18.403], [0.106, 8.816, 20.802], [8.862, 3.237, 22.607], [3.609, 8.815, 20.799], [7.052, 9.902, 15.763], [6.302, 6.904, 15.604], [3.614, 6.094, 20.6], [3.788, 3.611, 17.352], [8.772, 2.29, 19.301], [7.104, 8.814, 20.8], [8.854, 9.928, 21.085], [7.108, 6.095, 20.6], [8.855, 0.794, 22.558], [9.374, 10.201, 18.473], [3.611, 2.158, 18.837], [5.357, 9.932, 21.088], [7.114, 3.565, 20.792], [1.859, 3.235, 22.601], [0.009, 1.742, 18.561], [1.953, 5.043, 18.956], [7.394, 3.155, 18.342], [8.546, 4.889, 19.041], [0.11, 6.096, 20.598], [5.362, 4.682, 21.076], [5.358, 0.797, 22.564], [0.106, 7.339, 22.188], [0.143, 1.161, 16.668], [3.608, 7.34, 22.188], [10.097, 8.915, 16.302], [8.854, 8.483, 22.612], [7.208, 5.003, 17.02], [2.017, 6.605, 15.871], [2.55, 7.45, 17.738], [7.053, 6.452, 18.591], [0.108, 2.092, 22.182], [1.858, 6.04, 22.554], [3.612, 3.564, 20.79], [1.858, 0.793, 22.555], [0.106, 0.845, 20.599], [4.624, 9.235, 16.442], [9.095, 0.15, 16.278], [7.104, 7.339, 22.189], [5.564, 4.792, 18.998], [5.739, 0.567, 17.14], [1.858, 9.927, 21.083], [5.774, 8.664, 14.939], [3.803, 5.717, 18.266], [5.707, 2.084, 18.536], [7.635, 1.701, 16.822], [1.728, 9.585, 18.959], [1.685, 10.314, 13.296], [3.616, 0.845, 20.601], [1.858, 8.482, 22.611], [3.704, 9.073, 18.281], [-0.165, 3.568, 17.568], [7.105, 0.845, 20.602], [0.11, 3.565, 20.788], [5.355, 8.486, 22.617], [1.862, 4.679, 21.076], [8.858, 6.042, 22.556], [5.36, 3.239, 22.603], [3.96, 1.497, 13.221], [4.148, 9.332, 13.768], [7.83, 5.134, 14.432], [8.198, 2.8, 13.76], [9.357, 7.165, 14.509], [0.321, 8.457, 10.196], [1.761, 2.329, 19.193], [1.296, 5.136, 14.728]]}, "run_times": ["melt and quench of 2 cells with the learned potential PET-MAD, 64 runs (152 atoms): 2,449 to 5,325 s each on 4 vCPUs (AMD EPYC, Intel Xeon).", "r²SCAN relaxation, 127 runs (152 atoms): 85 to 1,193 s each on 16 vCPUs (AMD EPYC, Intel Xeon).", "HSE06 single point, 4 runs (152 atoms): 328 to 542 s each on 16 vCPUs (AMD EPYC)."]}